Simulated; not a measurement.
{"formula": "Y3AlN", "space_group": "Pm-3m", "property": "electron–phonon coupling and superconductivity", "method": {"name": "Harmonic phonons and their coupling to the electrons by linear response in r²SCAN, without spin–orbit coupling, and then the isotropic Eliashberg equations, with an assumed μ* of 0.13, the conventional value (arXiv:cond-mat/9604124), which we take at the phonons' root mean square energy", "program": "dft", "known_error": "In our tests on 39 superconductors it gave 0.3 to 5.5 times the measured transition temperature, and typically 1.3 times, on 20 its λ was typically 1.5 times the value inferred from experiment, and a few metals that hardly superconduct, or don't, got transitions of up to 12 K."}, "notes": ["The mesh of phonons stands for a supercell 14 Å wide. The electrons' smearing of 0.4 eV, with which the phonons were calculated, can hide a weak charge-density wave. For the sums over the Fermi surface, the phonons and their coupling were interpolated onto a much denser mesh.", "A transition temperature of zero means that none was found down to 0.1 K."], "caution": "Some of these results are doubtful; see the notes after them.", "structure": {"cell": {"a": 4.769}, "sites": [["Y", "3c", 0, 0.5, 0.5], ["Al", "1a", 0, 0, 0], ["N", "1b", 0.5, 0.5, 0.5]], "relaxed_in": "r²SCAN", "starting_structure": "a calculated one, made by putting other elements into a structure from the Materials Project or the Crystallography Open Database and relaxing it with the learned potential PET-OMat"}, "values": {"electron_phonon_coupling_lambda": 0.22, "lambda_by_the_element_that_moves": {"Y": 0.17, "Al": 0.02, "N": 0.03}, "three_lowest_branches_share_of_lambda_percent": 18, "most_strongly_coupled_share_of_the_zone_that_gives_half_of_lambda_percent": 41, "superconducting_temperature_K": 0.0, "superconducting_temperature_at_other_mu_star_K": {"0.10": 0, "0.16": 0}, "superconducting_temperature_anisotropic_K": 0.0, "sommerfeld_coefficient_with_phonon_enhancement_mJ_per_K2_per_mol_of_formula_units": 5.7, "states_of_both_spins_at_fermi_level_per_eV_per_atom": 0.4, "plasma_energy_eV": 3.2, "root_mean_square_fermi_speed_1e6_m_per_s": 0.47, "coupling_weighted_logarithmic_mean_phonon_energy_meV": 21, "coupling_weighted_root_mean_square_phonon_energy_meV": 27, "lambda_times_mean_square_phonon_energy_meV2": 160, "phonon_energy_below_which_half_of_lambda_lies_meV": 19, "highest_phonon_energy_meV": 58}, "ground_state": {"method": "r²SCAN", "program": "dft", "energy_above_hull_meV_per_atom": 0, "magnetic_order": "none"}, "notes_on_the_results": {"notes": ["With an eighth of the points on the mesh for the Fermi surface, λ comes out within 1%. The full mesh's density of states is within 3% of the converged one. The phonons' own mesh wasn't refined. The phonons were calculated directly at none of the wavevectors that would double the primitive cell, so an instability there could be missed."]}, "run_times": {"this_property": ["r²SCAN single point, 2 runs (5 atoms): 3 s (864 k-points) and 4 s (5×5×5 k-mesh) on 4 vCPUs (Intel Xeon 6975P-C).", "r²SCAN relaxation (5 atoms, 500 k-points, 2 steps): 7 s on 4 vCPUs (Intel Xeon 6975P-C).", "r²SCAN DFPT electron–phonon coupling with its ground state, Boltzmann resistivity and Eliashberg equations (5 atoms, 9×9×9 k-mesh, 3×3×3 q-mesh, 20×20×20 fine k- and q-mesh): 3.7 min on 16 vCPUs (AMD EPYC).", "Together these used 61 vCPU-minutes."]}}